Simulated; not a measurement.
{"formula": "RhPtCu2", "space_group": "C2/m", "property": "magnetic ground state among collinear orders", "method": {"name": "r²SCAN", "program": "dft", "known_error": "On metals with no moment on V to Ni or in an f shell in our tests, it told rightly whether a magnet has a net moment or is an antiferromagnet in 4 of 7, gave moments to 7 of 18 that have no magnetic order, and made weak magnets' moments several times too large. Its competing phases and elements may have used any of our builds. Put on one zero, their energies agreed within 0.13 meV per atom in nine of ten, but about one magnetic run in fifty ended in another state."}, "notes": ["The moments are spins alone, and a site's is that within a sphere whose radius is about 0.4 of its atom's shortest bond.", "The values with spin–orbit coupling rest on a further run, with no atom moved and the spins started along c. All the others leave it out."], "caution": "Some of these results are doubtful; see the notes after them.", "structure": {"cell": {"a": 8.62, "b": 2.673, "c": 4.662, "beta": 100.25}, "sites": [["Rh", "2a", 0, 0, 0], ["Pt", "2d", 0, 0.5, 0.5], ["Cu", "4i", 0.2507, 0, 0.7556]], "relaxed_in": "r²SCAN", "starting_structure": "a calculated one from the Alexandria database"}, "values": {"magnetic_order": "antiferromagnetic", "kind_of_order_is_decided_in_this_method": false, "net_moment_μB_per_formula_unit": 0.0, "site_moments_μB": {"Rh": [0.18, -0.18]}, "with_spin_orbit": {"sizes_of_spin_moments_μB": {"Rh": 0.16}}, "without_it_on_the_same_k_points": {"sizes_of_spin_moments_μB": {"Rh": 0.23}}, "list_of_orders": [{"order": "parallel spins", "energy_meV_per_magnetic_atom": 0}, {"order": "the ground state's order (spins opposed in all of the Rh–Rh pairs at 4.66 Å)", "energy_meV_per_magnetic_atom": 0.1}, {"order": "no moments", "energy_meV_per_magnetic_atom": 3.4}]}, "ground_state": {"method": "r²SCAN", "program": "dft", "energy_above_hull_meV_per_atom": 54}, "notes_on_the_results": {"notes": ["By their coarse meshes of k-points, the list's energies can be several meV off.", "The magnetic order is undecided, since the lowest states are too close to rank with confidence. The values are for one of them. Spins are parallel out to 4.51 Å, and opposed in all of the Rh–Rh pairs at 4.66 Å and in none at 5.35 Å. The spins form alternating (001) layers, 4.6 Å apart. DFT often gives a metal weak moments that the real one lacks, so this one's may not be real.", "This is the lowest state found from seven collinear starts. The list's distances and energies, per Rh, are from rougher runs with fewer k-points, on the structure relaxed from parallel spins. With the two compared states relaxed and with the full k-points, this state lies 0.8 meV per Rh below parallel spins."]}}